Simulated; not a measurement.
{"formula": "BiMg2AlO6", "space_group": "R3", "property": "Seebeck coefficient against doping and temperature", "of": {"carriers": "holes"}, "method": {"name": "Boltzmann equation at a constant relaxation time, on HSE06's bands with spin–orbit coupling, as our own script fitted them to its levels and r²SCAN's", "program": "The DFT code and BoltzTraP2 26.3.1", "known_error": "In our only tests with gaps over 1 eV in r²SCAN, on three oxides and TiCoSb, whose gaps reach 2.2 eV, it fell short of all 14 measured coefficients, typically by a third."}, "notes": ["BoltzTraP2 interpolated the bands from 203 k-points that symmetry leaves distinct, and misses further points near the edges by about 2 meV.", "Each mass is that of one parabolic band with as many holes and the same conductivity or Seebeck coefficient.", "The values without an axis are for grains of all orientations side by side.", "While one sign of carrier conducts, the coefficient depends on how the relaxation time changes with energy, and not on its length. The second set of values has scattering in proportion to the density of states, which in doped crystals missed measurements by more, nearly always falling short, and sometimes had the wrong sign.", "Doping only moves the Fermi level in the static crystal's bands, which is crude at 10²¹ per cm³. Phonon drag and polarons are left out, and whether the crystal can be so doped or so heated isn't calculated.", "The remaining notes are on the crystal's structure and ground state.", "The gap in r²SCAN is typically 20 to 30% too narrow, by our tests."], "caution": "Some of these results are doubtful; see the notes after them.", "values": {"net_doping_per_cm3": [1e+18, 1e+19, 1e+20, 1e+21], "seebeck_coefficient_microvolt_per_K": {"300 K": [756, 558, 361, 177], "600 K": [843, 645, 447, 252], "900 K": [881, 683, 484, 287]}, "seebeck_coefficient_with_scattering_by_density_of_states_microvolt_per_K": {"300 K": [689, 491, 298, 138], "600 K": [792, 594, 396, 205], "900 K": [839, 640, 442, 246]}, "seebeck_coefficient_by_axis_microvolt_per_K": {"a": {"300 K": [741, 543, 346, 165], "600 K": [839, 640, 442, 250], "900 K": [880, 682, 484, 287]}, "c": {"300 K": [777, 579, 382, 192], "600 K": [848, 650, 452, 254], "900 K": [882, 684, 485, 287]}}, "conductivity_over_relaxation_time_1e18_per_ohm_m_s": {"300 K": [0.0079, 0.079, 0.78, 7.1], "600 K": [0.0065, 0.065, 0.64, 6.2], "900 K": [0.0054, 0.054, 0.54, 5.3]}, "conductivity_over_relaxation_time_by_axis_1e18_per_ohm_m_s": {"a": {"300 K": [0.0069, 0.069, 0.68, 5.8], "600 K": [0.0052, 0.052, 0.52, 5.0], "900 K": [0.0043, 0.043, 0.43, 4.2]}, "c": {"300 K": [0.0099, 0.099, 0.98, 9.7], "600 K": [0.009, 0.09, 0.89, 8.8], "900 K": [0.0076, 0.076, 0.76, 7.4]}}, "fermi_level_below_the_valence_band_top_eV": {"300 K": [-0.16, -0.1, -0.04, 0.03], "600 K": [-0.39, -0.27, -0.15, -0.02], "900 K": [-0.63, -0.45, -0.27, -0.09]}, "conductivity_mass_in_electron_masses": {"300 K": [3.6, 3.6, 3.6, 4.0], "600 K": [4.4, 4.4, 4.4, 4.5], "900 K": [5.2, 5.2, 5.2, 5.3]}, "seebeck_mass_in_electron_masses": {"300 K": [7.6, 7.6, 7.7, 7.8], "600 K": [7.5, 7.5, 7.5, 7.4], "900 K": [6.7, 6.7, 6.7, 6.6]}, "highest_power_factor_over_relaxation_time_1e10_W_per_m_K2_s": {"300 K": 22, "600 K": 40, "900 K": 44}, "doping_at_that_power_factor_per_cm3": {"300 K": 1e+21, "600 K": 1e+21, "900 K": 1e+21}, "seebeck_coefficient_at_that_power_factor_microvolt_per_K": {"300 K": 177, "600 K": 252, "900 K": 287}, "gap_of_these_bands_eV": 3.08}, "structure": {"cell": {"a": 5.16, "c": 13.778}, "sites": [["Bi", "3a", 0, 0, 0], ["Mg", "3a", 0, 0, 0.2084], ["Mg", "3a", 0, 0, 0.7125], ["Al", "3a", 0, 0, 0.5014], ["O", "9b", 0.0078, 0.641, 0.7715], ["O", "9b", 0.0443, 0.3807, 0.2651]], "relaxed_in": "r²SCAN", "starting_structure": "a calculated one from the Alexandria database"}, "ground_state": {"method": "r²SCAN", "program": "dft", "energy_above_hull_meV_per_atom": 50, "magnetic_order": "none"}, "notes_on_the_results": {"notes": ["The bands are r²SCAN's, corrected by a fit to HSE06's own levels at 53 k-points. Near the edges the fit misses a point that is left out of it by about 6 meV, on average.", "The bands have a gap of 3.08 eV, against a gap of 2.15 eV in r²SCAN with spin–orbit coupling.", "Within 0.3 eV of their top, the valence bands have maxima at a point near k = (0.29, −0.15, 0.05) (6 valleys) and at Γ (one valley, 0.21 eV lower). Here k is in the reciprocal axes of the conventional cell. Valleys with a barrier of under 15 meV between them count as one.", "The highest power factor is sought among the dopings of 10¹⁷ to 10²¹ per cm³ that give the coefficient the carriers' own sign, and leave the Fermi level within 0.5 eV of the gap. At 300, 600 and 900 K it is still rising at one of those limits."]}, "run_times": {"this_property": ["r²SCAN+SOC single point with band energies, 5 runs (10 atoms, 98 k-points): from 8 s (bands at 10 k-points) to 16 s (bands at 125 k-points) on 16 vCPUs (Intel Xeon), summing to 59 s.", "Gaussian-process model of a hybrid's correction to the bands, 3 runs: 1 to 2 s each on 4 vCPUs (AMD EPYC), summing to 4 s.", "HSE06+SOC single point with band energies, 2 runs (10 atoms, 50 k-points, light settings): 51 s (bands at 19 k-points) and 2.5 min (bands at 24 k-points) on 16 vCPUs.", "BoltzTraP2, band interpolation and Boltzmann transport (10 atoms, 20 bands, 203 irreducible k-points): 11 s on 4 vCPUs (AMD EPYC).", "BoltzTraP2, band interpolation and search for valleys (10 atoms, 20 bands, 203 irreducible k-points): 4 s on 4 vCPUs (AMD EPYC).", "Together these used 70 vCPU-minutes."]}}